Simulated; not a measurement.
{"formula": "Li6CaI8", "space_group": "Fm-3m", "property": "band gap", "method": {"name": "HSE06, without phonons or spin–orbit coupling, but for the values that name the coupling", "program": "dft"}, "notes": ["The change that spin–orbit coupling makes to the gap is from HSE06 made self-consistent with it."], "values": {"band_gap_eV": 5.18, "gap_type": "direct", "valence_top_at": "Γ", "conduction_bottom_at": "Γ", "least_direct_gap_eV": 5.18, "band_gap_with_spin_orbit_eV": 4.8, "least_direct_gap_with_spin_orbit_eV": 4.8}, "structure": {"cell": {"a": 12.057}, "sites": [["Li", "24d", 0, 0.25, 0.25], ["Ca", "4a", 0, 0, 0], ["I", "8c", 0.25, 0.25, 0.25], ["I", "24e", 0.2553, 0, 0]], "relaxed_in": "r²SCAN+rVV10", "starting_structure": "a calculated one from the Alexandria database"}, "ground_state": {"method": "r²SCAN+rVV10", "program": "dft", "energy_above_hull_meV_per_atom": 8, "band_gap_eV": 4.74, "band_gap_with_spin_orbit_eV": 4.39, "magnetic_order": "none"}, "notes_on_the_results": {"on_the_method": {"known_error": "In our tests on ten ionic halides to which it gave 4 to 6 eV, HSE06 was 1.1 to 2.6 eV narrower than the measured band gap."}}, "run_times": {"this_property": ["HSE06 single point with band energies (15 atoms, 16 k-points, bands at 2 k-points): 60 s on 16 vCPUs (Intel Xeon).", "HSE06 single point (15 atoms, 2×2×2 k-mesh): 6 s on 16 vCPUs (AMD EPYC).", "HSE06+SOC single point (15 atoms, 2×2×2 k-mesh): 26 s on 16 vCPUs (AMD EPYC).", "Together these used 25 vCPU-minutes."]}}